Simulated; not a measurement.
{"formula": "La4GeSb2Se", "space_group": "P2/m", "property": "surface energy and work function", "of": {"face": "(1 0 0)", "termination": "half a plane of SbSe, with 2 La at 1.87 Å beneath it as cut"}, "method": {"name": "r²SCAN+rVV10 on a slab", "program": "dft", "known_error": "In our r²SCAN tests, work functions were 0.2 eV too low on average and up to 0.7 (37 faces of 16 crystals), and five elements' mean surface energies within 21% of measurement; compounds' are untested."}, "notes": ["The surface stress is rough: in our test on one face of a metal, it went from 0.8 to 1.9 N/m with the mesh and the thickness.", "The cut leaves half of one plane on each side, and a face that ends in a whole plane can have very different values.", "The cut breaks 8.6 La–Sb (3.25 to 3.26 Å) and 8.6 La–Se (3.14 to 3.16 Å) bonds per nm², for the two new faces together.", "The slab is bare and stoichiometric. A learned potential (PET-OMat) chose its cut and starting positions, from which r²SCAN+rVV10 relaxed it. A reconstruction may have been missed, and no other thickness was tried.", "The values leave out spin–orbit coupling."], "structure": {"cell": {"a": 7.77, "b": 4.494, "c": 7.799, "beta": 109.35}, "sites": [["La", "2m", 0.2469, 0, 0.7604], ["La", "2n", 0.2421, 0.5, 0.2369], ["Ge", "1a", 0, 0, 0], ["Sb", "1f", 0, 0.5, 0.5], ["Sb", "1g", 0.5, 0, 0.5], ["Se", "1e", 0.5, 0.5, 0]], "relaxed_in": "r²SCAN+rVV10", "starting_structure": "a calculated one from the Alexandria database", "slab": {"atoms": 32, "thickness_A": 14.7, "surface_cell": {"a": 7.8, "b": 8.99, "gamma": 90.0}}}, "values": {"surface_energy_J_per_m2": 1.25, "work_function_eV": 4.75, "tensile_surface_stress_averaged_over_directions_N_per_m": -0.4, "outer_atoms_move_out_from_slab_middle_A": {"Sb": -0.14, "Se": -0.28}}, "ground_state": {"method": "r²SCAN+rVV10", "program": "dft", "energy_above_hull_meV_per_atom": 19, "magnetic_order": "none"}, "run_times": {"this_property": ["The learned potential PET-OMat, first guess at the structure, which DFT may not use (8 atoms): 12 s on 4 vCPUs (AMD EPYC).", "The learned potential PET-OMat, screening and relaxations of candidate slabs, 4 runs (at most 112 atoms): from 26 s (1 face) to 2.5 min (14 faces) on 16 vCPUs (AMD EPYC), summing to 4.3 min.", "r²SCAN+rVV10 relaxation in a fixed cell, 3 runs (cell with vacuum): from 48 s (16 atoms, 36 k-points, 4 steps) to 3.7 min (32 atoms, 25 k-points, 5 steps) on 16 vCPUs (Intel Xeon), summing to 6.8 min.", "r²SCAN+rVV10 single point, 6 runs: from 47 s (8 atoms, 858 k-points) to 1.9 min (32 atoms, 49 k-points, cell with vacuum) on 16 vCPUs (Intel Xeon), summing to 8.8 min.", "r²SCAN+rVV10 single point with band energies (16 atoms, 78 k-points, bands at 21 k-points, cell with vacuum): 77 s on 16 vCPUs (Intel Xeon).", "Together these used 5.7 vCPU-hours.", "These runs were for 3 cuts of its faces together."]}}